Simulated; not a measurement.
{"formula": "Ba2Y3Si2O8F5", "space_group": "Pba2", "property": "band gap", "method": {"name": "HSE06, without phonons or spin–orbit coupling, but for the values that name the coupling", "program": "dft"}, "notes": ["Coordinates of k are in the reciprocal axes of the conventional cell."], "structure": {"cell": {"a": 8.874, "b": 12.647, "c": 5.095}, "sites": [["Ba", "4c", 0.1414, 0.2945, 0], ["Y", "2a", 0, 0, 0.0042], ["Y", "4c", 0.1781, 0.5609, 0.444], ["Si", "4c", 0.0766, 0.8429, 0.4386], ["O", "4c", 0.0825, 0.8581, 0.7536], ["O", "4c", 0.0885, 0.1264, 0.3176], ["O", "4c", 0.1222, 0.7259, 0.3339], ["O", "4c", 0.1873, 0.9259, 0.2804], ["F", "2b", 0, 0.5, 0.1551], ["F", "4c", 0.0622, 0.4102, 0.6093], ["F", "4c", 0.2273, 0.0779, 0.8436]], "relaxed_in": "r²SCAN", "starting_structure": "a measured one from the Crystallography Open Database"}, "values": {"band_gap_eV": 6.7, "gap_type": "direct", "valence_top_at": "Γ", "conduction_bottom_at": "Γ", "least_direct_gap_eV": 6.7, "band_gap_with_spin_orbit_eV": 6.7}, "ground_state": {"method": "r²SCAN", "program": "dft", "energy_above_hull_meV_per_atom": 3, "band_gap_eV": 5.63, "magnetic_order": "none"}, "notes_on_the_results": {"notes": ["The valence bands are as high at the zone-boundary point k = (0, 0, 0.5), to within 0.01 eV.", "Spin–orbit coupling doesn't change the gap in r²SCAN on this structure, and so is taken not to change HSE06's."], "on_the_method": {"known_error": "In our tests on 19 crystals other than halides to which it gave over 6 eV, HSE06 missed the measured gap, mostly an edge of absorption, by 0.65 eV on average, and was usually too narrow."}}, "run_times": {"this_property": ["HSE06 single point with band energies (40 atoms, 18 k-points, bands at 3 k-points): 61 s on 32 vCPUs (AMD EPYC).", "r²SCAN+SOC single point with band energies (40 atoms, 24 k-points, with a search for the band edges over many further k-points): 3.7 min on 16 vCPUs (AMD EPYC).", "Together these used 92 vCPU-minutes.", "Of these, the runs added for a study of the band edges with spin–orbit coupling (methods run: r²SCAN+SOC) used 60 vCPU-minutes.", "A calculation may also rest on runs that weren't added for it."]}}